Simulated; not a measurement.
{"formula": "SrIrCu3", "space_group": "Cmcm", "property": "Bader charges", "method": {"name": "r²SCAN, with Bader's analysis of the density", "program": "our DFT code", "known_error": "In our tests on over 100 crystals, our DFT code's and VASP's mean charges of an element differed by 0.01 e in the median, and by about 0.3 e at most, in perchlorates, where our DFT code's match a calculation with all the electrons."}, "notes": ["A Bader charge is not an oxidation state: in a salt it's usually smaller, and in an alloy it also counts how the atoms share the space.", "Our own script averages the atoms' charges, and gives any maximum of the density on a bond between two like atoms of a non-metal or metalloid to those atoms.", "Electrons between the atoms, as in an electride, count as an atom's unless the density has a maximum there.", "The values leave out spin–orbit coupling."], "values": {"mean_charges_e": {"Sr": 1.34, "Ir": -0.8, "Cu": -0.18}, "mean_basin_volumes_Å3": {"Sr": 17.5, "Ir": 20.9, "Cu": 15.6}}, "structure": {"cell": {"a": 5.666, "b": 12.092, "c": 4.978}, "sites": [["Sr", "4c", 0, 0.398, 0.25], ["Ir", "4a", 0, 0, 0], ["Cu", "4c", 0, 0.8086, 0.25], ["Cu", "8g", 0.2155, 0.1587, 0.25]], "relaxed_in": "r²SCAN", "starting_structure": "a calculated one from the Alexandria database"}, "ground_state": {"method": "r²SCAN", "program": "our DFT code", "energy_above_hull_meV_per_atom": 120, "magnetic_order": "none"}, "run_times": {"this_property": ["Our DFT code, r²SCAN single point with Bader charges (10 atoms, 504 k-points): 50 s on 4 vCPUs (Intel Xeon)."]}}